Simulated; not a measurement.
{"formula": "Nd2(C3H2O6)3·6H2O", "space_group": "R32", "property": "orbital make-up of the electronic states", "method": {"name": "r²SCAN+rVV10, with Löwdin's projections of the states", "program": "our DFT code", "known_error": "In our tests on 61 crystals, our DFT code and VASP agreed within 0.05 eV on a centre and 1 point on a share nine times in ten, but another choice of orbitals often changes a share by 10 to 60% of itself, and typically moves a centre by 0.1 eV, or by 0.3 for an early metal's d and 0.7 for a metal's p."}, "notes": ["Our DFT code projects the states on free atoms' orbitals, made orthogonal by Löwdin's method, and our own script averages over energy, so counts and shares are approximate.", "A shell's centre is the mean energy of the middle 80% of its filled states, over all its element's atoms, and its marks are the means around their 10% and 90% points. Its count includes its share of the bonds, so a formally empty shell has one too.", "What a shell has below the lowest energy that is counted, as in the 2s bands of N, O and F, is left out, so its count can be short.", "Energies are from the valence-band top, and states are counted down to −12 eV. A shell may have gaps between its marks, so its centre is a mean and needn't be a level. Weight in a distant band can pull a mark far out, and the centre too.", "The shares of the highest filled and the lowest empty state are means over any states that are degenerate with them. Those within 0.3 eV can differ, since a flatter band nearby can outweigh that state.", "The rest of the states lies in shells that aren't named, such as most elements' outer s, or in no orbital, as between the atoms. Most metals' empty p shells aren't projected on, so their neighbours' counts and shares take in part of that weight.", "The d shell of Nd is wide enough to take in part of the neighbours' states, so its weight in the filled states can be too high.", "The remaining notes are on the crystal's structure and ground state.", "Nd is calculated as trivalent, with its 4f electrons held in the core, so their moment and levels are left out. Its PAW file is pslibrary's, regenerated with an added f projector that was set by agreement with VASP.", "The gap in r²SCAN+rVV10 is usually too narrow, but the 4f levels that are left out, above all Pr's and Tb's, can really lie inside a wide gap, and make the real one narrower still."], "structure": {"cell": {"a": 9.672, "c": 20.684}, "sites": [["Nd", "6c", 0, 0, 0.2307], ["H", "18f", 0.0261, 0.8333, 0.6457], ["H", "18f", 0.089, 0.8424, 0.873], ["H", "18f", 0.0706, 0.5682, 0.7875], ["C", "9d", 0.4637, 0, 0], ["C", "18f", 0.0215, 0.3095, 0.3929], ["O", "18f", 0.0112, 0.8289, 0.1477], ["O", "18f", 0.0362, 0.2727, 0.7608], ["O", "18f", 0.0578, 0.4912, 0.2661], ["O", "18f", 0.0561, 0.8566, 0.3191]], "relaxed_in": "r²SCAN+rVV10", "starting_structure": "a measured one from the Crystallography Open Database"}, "values": {"filled_shells": {"Nd 5d": {"electrons_per_atom": 1.1, "centre_eV": -3.98, "lower_mark_eV": -7.1, "upper_mark_eV": -1.3}, "H 1s": {"electrons_per_atom": 0.4, "centre_eV": -7.08, "lower_mark_eV": -9.0, "upper_mark_eV": -3.8}, "C 2p": {"electrons_per_atom": 1.8, "centre_eV": -6.07, "lower_mark_eV": -9.4, "upper_mark_eV": -2.0}, "O 2p": {"electrons_per_atom": 4.7, "centre_eV": -3.53, "lower_mark_eV": -7.6, "upper_mark_eV": -0.9}}, "shares_within_0.3_eV_of_the_valence_band_top_percent": {"O 2p": 77, "C 2p": 17, "H 1s": 1, "Nd 5d": 1, "the rest": 5}, "shares_within_0.3_eV_of_the_conduction_band_bottom_percent": {"C 2p": 46, "O 2p": 39, "Nd 5d": 3, "H 1s": 2, "the rest": 10}, "shares_of_the_highest_filled_state_percent": {"O 2p": 77, "C 2p": 17, "H 1s": 1, "Nd 5d": 1, "the rest": 4}, "shares_of_the_lowest_empty_state_percent": {"C 2p": 44, "O 2p": 39, "Nd 5d": 4, "H 1s": 3, "the rest": 11}}, "ground_state": {"method": "r²SCAN+rVV10", "program": "our DFT code", "energy_above_hull_meV_per_atom": 69, "magnetic_order_without_4f_moments": "none"}, "run_times": {"this_property": ["Our DFT code, r²SCAN+rVV10 single point with density of states (53 atoms, 4×4×4 k-mesh, 7×7×7 k-mesh for the density of states): 1.7 min on 16 vCPUs (AMD EPYC)."]}}